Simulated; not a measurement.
{"defect": "interstitial Ga", "place": "5.0 Å into the amorphous HfO₂ from interface 1, amorphous InGaZn₄O₇ under amorphous HfO₂", "stack": "amorphous HfO₂ on amorphous InGaZn₄O₇", "series": ["interstitial Ga in a stack of amorphous HfO₂ on amorphous InGaZn₄O₇, by its depth at interface 2, amorphous InGaZn₄O₇ over amorphous HfO₂"], "model": "The clean cell has 263 atoms and is 11.0 × 11.0 Å in the plane. It repeats 14 Å of amorphous InGaZn₄O₇ and 12 Å of amorphous HfO₂, with no vacuum. The periodic stack has 14 Å of amorphous InGaZn₄O₇ and 12 Å of amorphous HfO₂, with two abrupt interfaces and no hydrogen. Both glasses were melted and quenched together, with walls to keep their cations from mixing, on the learned potential NEP89, and then annealed on the learned potential PET-MAD, while a restraint kept the layers from polarising along the normal. This one was chosen from 10 that r²SCAN relaxed, by their energies, gaps, built-in fields and odd coordinations. r²SCAN aged it by keeping whichever of 560 local disturbances lowered it, and relaxed its atoms and its period at a fixed area. It is one model of many possible local structures.", "method": "Plane-wave PAW DFT in our DFT code, with waves that fade out about a cutoff of 510 eV and end at 561, the one k-point (¼, ¼, ¼) and 0.01 eV of Gaussian smearing. The meta-GGA r²SCAN and the screened hybrid HSE06 each relaxed all the atoms, at a fixed lattice. The learned potential PET-MAD, which knows no charge, relaxed 74 starts near this site and proposed 27 forms. Rough neutral single points, and then the relaxed states' orbitals, suggested which charges could be stable with the Fermi level between about -0.1 and 4.1 eV on HSE06's scale below. No charge past ±4 was tried, nor past ±2 in a cell that differs from the clean one only by an O atom or an added H. r²SCAN relaxed the likeliest forms, and some that were built by rule, with the charge +3, +2, +1 or 0. In each charge that it held, it also relaxed any new form among the lowest two that another learned potential found from those forms and 32 or more distortions. That search had two rounds, whose starts and forms are counted together, repeats included. The second had more and other distortions, and handed up to twice as many forms to r²SCAN. HSE06 relaxed the lowest of them and further starts, with the charge +3 or +2. Each charge's lowest state was then solved again, in every functional, with a free spin and a search for lower electronic states. A charge counts only if it stays at the defect. Its periodic images are removed by this study's own solution of Komsa and Pasquarello's model, with a Gaussian charge and a fitted dipole between layers of calculated permittivity, lined up at the far atoms. As a check, HSE06 relaxed each state again in a cell of twice the area, without that search. A layer's band edges are calculated apart, in the same functional on a k-mesh, and lined up by the potential at its inner atoms. They are the bulk material's, and lack a thin layer's confinement, though a monolayer's are those of the lone sheet. A crystal's have r²SCAN's shift from spin–orbit coupling, which nothing else has, and a glass's lie in the tails of its bands. No energy has vibrations or temperature.", "known_errors": "Against 10 measured levels of dangling bonds at Si and SiC under SiO₂, HSE06 was 0.58 eV off on average (28% of the gap). That failed our check, as it did no better between like cases than predicting no change. On Si its +1/0 levels were on average 0.31 eV too low (28%), and its 0/−1 levels 0.13 eV too high (12%). On SiC those of a C adatom over a second-layer C, which may not be the measured centre, were 2.01 eV too high (62%). Against 46 measured levels of main-group defects in bulk crystals, placed in the middle of such stacks' channels, HSE06 gave a value for 43, and was 0.13 eV off on average (7% of the gap). That missed our marks, but beat predicting no change between like cases. Against 24 measured levels of transition metals placed likewise, HSE06 was 0.18 eV off on average (13% of the gap). That passed our check. Against 9 measured levels in insulators, which are less surely assigned, HSE06 gave a value for 7, and was 0.54 eV off on average (8% of the insulator's calculated gap), mostly too low. That missed our marks, but beat predicting no change between like cases. Against 36 measured valence offsets at insulators, HSE06 was 0.73 eV off on average (36% of their size), mostly too low. That missed our marks, but beat predicting no change between like cases. HSE06's isotropic hyperfine couplings were a median of 22% from 9 measured ones. That missed our marks, but beat predicting no change between like cases. A 4×4 k-mesh moved r²SCAN's formation energies of seven defects by up to 0.03 eV (about 1%) in a stack on Si that is 12 Å wide, and a Si vacancy's by 0.18 eV (about 5%) in one of 11 Å. The search for forms had one round unless the method says two, and it can miss a lower one, above all in a glass. After one round, a harder search put some charge over 0.1 eV lower in r²SCAN in 18 of 70 random defects, by 0.55 eV on average (19% of those formation energies) and up to 1.3. After two, a third round did so in 8 of 50 others, by 0.47 eV on average (23% of those formation energies) and up to 1.0. A state with fewer than two unpaired electrons had our DFT code's light search for lower electronic states, and its standard one lowered none of 180 such states. In 139 defects, VASP's r²SCAN levels on the same structures differed by 0.02 eV on average (0.8% of the first layer's HSE06 gap).", "notes": ["None of the other charges that were tried gave HSE06 a deep level in that range. This cell can't show a shallow level.", "The defect may have further levels in its own layer's wider gap, since a charge whose orbital lies in the bands of amorphous InGaZn₄O₇ can't be kept on it here.", "In HSE06 the valence band of amorphous HfO₂ reaches into the gap of amorphous InGaZn₄O₇, to 0.15 eV, so a level or a Fermi level under that lies in that band."], "conventions": "Edges, levels and orbitals count from each functional's own valence edge of amorphous InGaZn₄O₇, where that layer comes nearest to the defect. A formation energy has the Fermi level there, and exchanges atoms with α-Ga. A solid element has its r²SCAN structure, a dense k-mesh, and no spin unless it's Cr, Mn, Fe, Co or Ni. A hybrid's energy for a metal is a doubtful zero, as the program often warned there of an unstable state, and its search lowered Co and Ni by 0.1 to 0.3 eV an atom. Atoms keep their numbers in the clean stack. The near atoms' places count from the defect's centre, with z across the layers. Each is at its periodic image nearest that, so a bond may cross the cell's edge. An IAO charge is an atom's charge in our DFT code's intrinsic atomic orbitals.", "band_edges_eV": {"HSE06": {"amorphous InGaZn₄O₇": {"valence": 0.0, "conduction": 2.47}, "amorphous HfO₂": {"valence": 0.15, "conduction": 5.71}}, "HISS": {"amorphous InGaZn₄O₇": {"valence": 0.0, "conduction": 3.4}, "amorphous HfO₂": {"valence": 0.18, "conduction": 6.54}}, "TASK": {"amorphous InGaZn₄O₇": {"valence": 0.0, "conduction": 2.25}, "amorphous HfO₂": {"valence": -0.02, "conduction": 5.3}}, "r²SCAN": {"amorphous InGaZn₄O₇": {"valence": 0.0, "conduction": 1.32}, "amorphous HfO₂": {"valence": 0.03, "conduction": 4.47}}}, "lowest held charges as the Fermi level rises through the gap of amorphous InGaZn₄O₇": {"HSE06": ["+3"], "HISS": ["+3"], "TASK": ["+3"], "r²SCAN": ["+3"]}, "charge_states": [{"charge": "+3", "formation_energy_eV": {"HSE06": -8.01, "HISS": -9.87, "r²SCAN": -5.41}, "in_HSE06": {"net_spin_moment_mu_B": 0, "atoms": [{"atom": "Ga264", "bonds_angstrom": {"O213": 1.831, "O194": 1.911, "O233": 1.952, "O258": 1.963, "O72": 2.013, "O77": 2.142}, "iao_charge": 0.93}, {"atom": "O70", "bonds_angstrom": {"Hf177": 2.025, "Hf151": 2.192, "Hf157": 2.246}, "bond_angles_degrees": [103.1, 104.2, 141.8], "iao_charge": -0.81, "iao_charge_in_the_clean_stack": -0.83}, {"atom": "Hf153", "bonds_angstrom": {"O69": 1.998, "O115": 2.02, "O184": 2.09, "O194": 2.134, "O200": 2.257, "O224": 2.33, "O94": 2.475}, "iao_charge": 1.57, "iao_charge_in_the_clean_stack": 1.52}, {"atom": "O119", "bonds_angstrom": {"Hf165": 2.027, "Hf152": 2.033, "Hf180": 2.106}, "bond_angles_degrees": [96.7, 124.4, 138.8], "iao_charge": -0.74, "iao_charge_in_the_clean_stack": -0.77}, {"atom": "Hf171", "bonds_angstrom": {"O94": 1.954, "O88": 2.032, "O75": 2.034, "O248": 2.113, "O247": 2.147}, "iao_charge": 1.57, "iao_charge_in_the_clean_stack": 1.5}, {"atom": "Hf144", "bonds_angstrom": {"O187": 2.038, "O69": 2.048, "O206": 2.117, "O186": 2.132, "O212": 2.244, "O247": 2.315, "O133": 2.367}, "iao_charge": 1.56, "iao_charge_in_the_clean_stack": 1.59}, {"atom": "O200", "bonds_angstrom": {"Hf159": 2.123, "Hf172": 2.136, "Hf153": 2.257, "Hf158": 2.308}, "bond_angles_degrees": [97.3, 100.5, 101.1, 102.2, 108.5, 140.5], "iao_charge": -0.79, "iao_charge_in_the_clean_stack": -0.79}, {"atom": "Hf164", "bonds_angstrom": {"O218": 1.942, "O184": 2.041, "O135": 2.081, "O219": 2.12, "O77": 2.126, "O72": 2.188}, "iao_charge": 1.49, "iao_charge_in_the_clean_stack": 1.55}], "new_bonds_angstrom": {"O72–Ga264": 2.01, "O77–Ga264": 2.14, "O94–Hf153": 2.48, "O133–Hf144": 2.37, "Hf158–O200": 2.31, "Hf179–O198": 2.42, "O194–Ga264": 1.91, "O213–Ga264": 1.83, "O233–Ga264": 1.95, "O258–Ga264": 1.96}, "broken_bonds_angstrom": {"O70–Hf153": 3.03, "O119–Hf171": 3.1, "Hf144–O200": 3.57, "Hf164–O233": 3.09}, "largest_move_of_a_host_atom_angstrom": {"within 5 Å": 0.86, "beyond": 0.49}, "included_correction_for_periodic_images_eV": 0.3, "near_atoms_angstrom": {"Ga264": [0.0, 0.0, 0.0], "O213": [0.9, 0.71, -1.43], "O194": [0.0, 1.62, 1.01], "O233": [-0.27, -1.75, -0.82], "O258": [1.43, -0.76, 1.11], "O72": [-1.05, -0.88, 1.48], "O77": [-1.74, 0.9, -0.87], "Hf158": [0.06, 2.6, -0.96], "Hf181": [0.13, -2.6, 0.99], "Hf164": [-2.85, -0.49, 0.29], "Hf178": [0.88, 0.57, 2.72], "Hf182": [0.48, -0.87, -2.8], "O136": [-1.58, -1.0, -2.75], "O184": [-2.83, 1.08, 1.6], "O205": [2.57, 1.53, 1.93], "Hf156": [3.52, -0.12, 1.14], "Hf153": [-1.54, 2.66, 2.07], "O224": [-1.01, 0.9, 3.51], "O219": [-3.04, -2.47, -0.43], "O212": [-0.89, -3.06, 2.74], "O200": [-0.53, 4.12, 0.68], "O135": [-3.58, -1.57, 1.92], "O94": [0.56, 2.87, 3.37], "O218": [-4.52, 0.32, -0.28], "O115": [-3.0, 3.54, 0.99], "Hf157": [-4.57, 2.02, 1.11], "Hf152": [0.73, -3.43, 4.07], "Hf172": [-2.23, 5.04, -0.24], "O69": [-1.71, 4.0, 3.54], "Hf159": [1.09, 5.48, 0.63], "O75": [2.55, 4.71, 1.86], "O187": [-2.77, -4.75, 1.55], "Hf165": [3.83, -3.69, 2.29], "O70": [-4.3, 2.4, 3.3], "Hf171": [1.78, 4.36, 3.71], "O247": [0.36, -5.26, 2.87], "O133": [-2.92, -3.04, 4.28], "O119": [2.74, -3.71, 3.99], "Hf144": [-1.88, -4.97, 3.37], "O248": [3.57, 3.38, 4.23], "O186": [-0.89, -4.37, 5.16], "Hf151": [-4.21, 1.36, 5.23], "Hf177": [-5.5, 3.99, 3.69], "O88": [1.51, -5.42, 5.31], "O206": [-3.73, 5.36, 4.16], "Hf180": [3.03, -4.05, 6.05]}}, "change of HSE06's formation energy in a cell of twice the area, eV": 0.09, "higher_forms_without_the_electronic_search": {"HSE06": [{"eV_higher": 0.19, "net_spin_moment_mu_B": 0, "new_bonds_angstrom": {"O72–Ga264": 1.97, "O77–Ga264": 2.06, "O94–Hf153": 2.51, "O133–Hf144": 2.43, "Hf158–O210": 2.27, "Hf179–O198": 2.44, "O194–Ga264": 1.88, "O213–Ga264": 1.85, "O233–Ga264": 1.99, "O258–Ga264": 1.99}, "broken_bonds_angstrom": {"Zn37–O210": 3.18, "O70–Hf153": 3.07, "O119–Hf171": 3.13, "Hf144–O200": 3.25, "Hf164–O233": 3.1}}], "r²SCAN": [{"eV_higher": 0.2, "net_spin_moment_mu_B": 0, "new_bonds_angstrom": {"O72–Ga264": 1.98, "O77–Ga264": 2.07, "O94–Hf153": 2.52, "O133–Hf144": 2.43, "Hf158–O210": 2.28, "Hf179–O198": 2.46, "O194–Ga264": 1.88, "O213–Ga264": 1.86, "O233–Ga264": 2.0, "O258–Ga264": 1.99}, "broken_bonds_angstrom": {"Zn37–O210": 3.17, "O70–Hf153": 3.06, "O119–Hf171": 3.11, "Hf144–O200": 3.23, "Hf164–O233": 3.1}}]}}], "charges_tried_and_not_held": {"HSE06": {"+2": "an electron lay in the stack's own empty states, wholly or in part"}, "r²SCAN": {"+2": "an electron lay in the stack's own empty states, wholly or in part", "0": "an electron lay in the stack's own empty states, wholly or in part"}}, "agreement_of_the_functionals": {"formation_energies_of_one_sign": "1 of 1"}, "run_times": ["r²SCAN relaxation in our DFT code, 10 runs (263 to 264 atoms): 108 to 756 s each on 16 vCPUs (AMD EPYC, Intel Xeon, Intel Xeon 6975P-C).", "search of the defect's forms with the learned potential PET-MAD, 2 runs (264 atoms): 470 to 589 s each on 16 vCPUs (AMD EPYC).", "r²SCAN single point with a search for lower states in our DFT code, 2 runs (263 to 264 atoms): 173 to 243 s each on 32 vCPUs (AMD EPYC, Intel Xeon).", "r²SCAN rough single points on the proposed forms in our DFT code, 5 runs (264 atoms): 68 to 314 s each on 16 vCPUs (AMD EPYC, AMD EPYC 9755, Intel Xeon, Intel Xeon 6975P-C).", "relaxations with a learned potential, and not DFT, 2 runs (264 atoms): 13 to 20 s each on one shared H100.", "HSE06 relaxation in our DFT code, 2 runs (263 to 526 atoms): 42 to 44 s each on one H200.", "HSE06 single point with a search for lower states in our DFT code (263 atoms): 1,211 s on 32 vCPUs (AMD EPYC).", "HSE06 relaxation in our DFT code, 4 runs (264 to 527 atoms): 24 to 106 s each on one H100.", "HSE06 single point with a search for lower states in our DFT code (264 atoms): 63 s on one H100.", "HISS single point with a search for lower states in our DFT code (264 atoms): 93 s on one H100.", "HISS single point with a search for lower states in our DFT code (263 atoms): 1,617 s on 32 vCPUs (AMD EPYC).", "TASK single point with a search for lower states in our DFT code (264 atoms): 20 s on one H100.", "TASK single point with a search for lower states in our DFT code (263 atoms): 174 s on 32 vCPUs (AMD EPYC).", "r²SCAN relaxation in our DFT code (263 atoms): 19 s on one H100."]}